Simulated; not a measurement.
{"formula": "La7Ni16", "space_group": "I-42m", "property": "electric field gradients and quadrupole couplings", "method": {"name": "r²SCAN", "program": "our DFT code", "known_error": "In our tests on 74 crystals, 83 quadrupole couplings of various elements lay typically 10% from the measured ones, and within 25% four times in five, though small ones can be far off."}, "notes": ["The gradients are for atoms at rest. Vzz is the tensor's principal value of largest size. A coupling is the size of eQVzz/h, for the isotope's tabulated quadrupole moment Q (Stone, IAEA, INDC(NDS)-0833, 2021). A site's number counts its element's sites in the structure's order."], "caution": "Some of these results are doubtful; see the notes after them.", "structure": {"cell": {"a": 7.272, "c": 14.36}, "sites": [["La", "2a", 0, 0, 0], ["La", "4d", 0, 0.5, 0.25], ["La", "8i", 0.1963, 0.1963, 0.3971], ["Ni", "8i", 0.1182, 0.1182, 0.1852], ["Ni", "8i", 0.1383, 0.1383, 0.6985], ["Ni", "16j", 0.1177, 0.3684, 0.0655]], "relaxed_in": "r²SCAN", "starting_structure": "a measured one from the Crystallography Open Database"}, "values": {"sites": {"La1": {"Vzz_1e21_V_per_m2": -2.5, "asymmetry": 0.0, "Vzz_axis": "along c", "isotope": "139La", "quadrupole_coupling_size_MHz": 12.4, "highest_NQR_line_MHz": 2.66}, "La2": {"Vzz_1e21_V_per_m2": 3.73, "asymmetry": 0.0, "Vzz_axis": "along c", "isotope": "139La", "quadrupole_coupling_size_MHz": 18.6, "highest_NQR_line_MHz": 3.98}, "La3": {"Vzz_1e21_V_per_m2": -1.46, "asymmetry": 0.48, "Vzz_axis": "at 85° to its shortest bond (to Ni)", "isotope": "139La", "quadrupole_coupling_size_MHz": 7.27, "highest_NQR_line_MHz": 1.52}, "Ni1": {"Vzz_1e21_V_per_m2": 2.94, "asymmetry": 0.65, "isotope": "61Ni", "quadrupole_coupling_size_MHz": 11.5, "highest_NQR_line_MHz": 6.15}, "Ni2": {"Vzz_1e21_V_per_m2": -6.98, "asymmetry": 0.35, "isotope": "61Ni", "quadrupole_coupling_size_MHz": 27.4, "highest_NQR_line_MHz": 14.0}, "Ni3": {"Vzz_1e21_V_per_m2": -6.47, "asymmetry": 0.25, "isotope": "61Ni", "quadrupole_coupling_size_MHz": 25.3, "highest_NQR_line_MHz": 12.8}}}, "ground_state": {"method": "r²SCAN", "program": "our DFT code", "energy_above_hull_meV_per_atom": 0, "magnetic_order": "none"}, "notes_on_the_results": {"notes": ["The gradient at Ni1, Ni2 and Ni3 is less sure than the known error says. In our repeats of gradients over 0.3 × 10²¹ V/m² that passed our other checks, our DFT code's and VASP's sizes differed by over a quarter at 17 of 48 sites of Ni and 12 of 44 of Ir, against 4% of all others.", "At Ni1, Ni2 and Ni3, a coarser mesh of k-points may change the gradient by up to a quarter, or by 0.04 × 10²¹ V/m² where it is small."]}, "run_times": {"this_property": ["Our DFT code, r²SCAN single point with electric field gradients, 2 runs (23 atoms): 37 s (245 k-points) and 84 s (600 k-points) on 16 vCPUs (AMD EPYC)."]}}